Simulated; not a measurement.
{"formula": "Li6AtBr5", "space_group": "C2/m", "property": "electric field gradients and quadrupole couplings", "method": {"name": "r²SCAN", "program": "dft", "known_error": "In our tests on 74 crystals, 83 quadrupole couplings of various elements lay typically 10% from the measured ones, and within 25% four times in five, though small ones can be far off."}, "notes": ["The gradients are for atoms at rest. Vzz is the tensor's principal value of largest size. A coupling is the size of eQVzz/h, for the isotope's tabulated quadrupole moment Q (Stone, IAEA, INDC(NDS)-0833, 2021). A site's number counts its element's sites in the structure's order.", "Spin–orbit coupling is left out, which can move the gradients at and beside At. In our tests it moved some heavy elements' by next to nothing, and Bi's in Bi₂Se₃ by over half.", "We haven't compared a gradient at At with measurement, so the known error doesn't cover it.", "The remaining notes are on the crystal's structure and ground state.", "Nearly all the compounds of At from which the hull is built are copies of like elements' compounds, so a missing competing phase is likelier than usual.", "Spin–orbit coupling, left out unless a result names it, is strong in At. In our r²SCAN tests it raised four astatides' formation energies by 0.2 eV per At atom, lowered KAtF₄'s by as much, and narrowed the astatides' gaps by up to 0.9 eV.", "The gap in r²SCAN is typically 20 to 30% too narrow, by our tests.", "With spin–orbit coupling a gap in r²SCAN is usually too narrow, so it needn't be nearer the real one than the gap without."], "caution": "Some of these results are doubtful; see the notes after them.", "structure": {"cell": {"a": 6.895, "b": 11.964, "c": 6.874, "beta": 109.33}, "sites": [["Li", "4i", 0.2732, 0, 0.7443], ["Li", "8j", 0.2368, 0.3219, 0.743], ["At", "2a", 0, 0, 0], ["Br", "2d", 0, 0.5, 0.5], ["Br", "4g", 0, 0.334, 0], ["Br", "4h", 0, 0.1698, 0.5]], "relaxed_in": "r²SCAN", "starting_structure": "a guess, made by putting other elements into another crystal's structure, with its cell estimated from like compounds, by learned potentials and a fit to DFT's volumes"}, "values": {"sites": {"Li1": {"Vzz_1e21_V_per_m2": -0.035, "asymmetry": 0.13, "isotope": "7Li", "quadrupole_coupling_size_MHz": 0.034, "highest_NQR_line_MHz": 0.017}, "Li2": {"Vzz_1e21_V_per_m2": -0.036, "asymmetry": 0.16, "isotope": "7Li", "quadrupole_coupling_size_MHz": 0.035, "highest_NQR_line_MHz": 0.018}, "At": {"Vzz_1e21_V_per_m2": -2.76, "asymmetry": 0.01}, "Br1": {"Vzz_1e21_V_per_m2": -4.21, "asymmetry": 0.31, "Vzz_axis": "at 89° to its shortest bond (to Li)", "isotope": "79Br", "quadrupole_coupling_size_MHz": 31.4, "highest_NQR_line_MHz": 16.0}, "Br2": {"Vzz_1e21_V_per_m2": 2.5, "asymmetry": 0.06, "Vzz_axis": "at 52° to its shortest bond (to Li)", "isotope": "79Br", "quadrupole_coupling_size_MHz": 18.6, "highest_NQR_line_MHz": 9.32}, "Br3": {"Vzz_1e21_V_per_m2": -2.08, "asymmetry": 0.87, "Vzz_axis": "at 68° to its shortest bond (to Li)", "isotope": "79Br", "quadrupole_coupling_size_MHz": 15.5, "highest_NQR_line_MHz": 8.69}}}, "ground_state": {"method": "r²SCAN", "program": "dft", "energy_above_hull_meV_per_atom": 29, "magnetic_order": "none"}, "notes_on_the_results": {"notes": ["By Löwdin's projections, Br1's p orbital along the axis of Vzz holds 1.93 electrons, and the two across it 1.91 each on average; Br2's p orbital along the axis of Vzz holds 1.91 electrons, and the two across it 1.92 each on average; Br3's p orbital along the axis of Vzz holds 1.92 electrons, and the two across it 1.91 each on average. These counts move charge from anions to cations, so they compare only between sites with like neighbours, and to about 0.03 electron. In our tests an imbalance of under 0.2 electron followed the gradient poorly.", "Where the asymmetry is near 1, Vzz's sign and axis say little."]}, "run_times": {"this_property": ["r²SCAN single point with electric field gradients (12 atoms, 160 k-points): 25 s on 4 vCPUs (Intel Xeon).", "r²SCAN single point (12 atoms, 160 k-points): 30 s on 4 vCPUs (Intel Xeon).", "Together these used 3.7 vCPU-minutes."]}}